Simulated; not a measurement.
{"formula": "La2BC2", "space_group": "C2/m", "property": "relaxed structure and formation energy", "method": {"name": "r²SCAN", "program": "dft", "known_error": "On alloys and other crystals with few anions or none in our tests, it missed measured formation enthalpies by 0.05 eV per atom and volumes by 1.5% on average. Its competing phases and elements may have used any of our builds. Put on one zero, their energies agreed within 0.13 meV per atom in nine of ten, but about one magnetic run in fifty ended in another state."}, "notes": ["The hull is built from a list of measured and predicted phases of these elements, in the same method. Most of those were relaxed by a learned potential and then loosely by DFT, which in a few left the potential's cell as it was.", "The states at the Fermi level are averaged over about 0.1 eV.", "The formation energy is relative to double hcp La, α-rhombohedral B and graphite.", "Our list of phases has no other structure of this formula, so none was compared."], "caution": "Some of these results are doubtful; see the notes after them.", "values": {"formation_energy_eV_per_atom": -0.435, "energy_above_hull_meV_per_atom": 0, "cohesive_energy_eV_per_atom": 6.29, "band_gap_eV": 0.0, "states_at_fermi_level_per_eV_per_atom": 0.27, "unenhanced_sommerfeld_coefficient_mJ_per_K2_per_mol_of_atoms": 0.64, "density_g_per_cm3": 5.99, "volume_Å3_per_atom": 17.34, "magnetic_order": "none", "dimensions_of_bonding": 3, "is_polar": false, "nearest_neighbours_Å": {"B–C": 1.48, "La–C": 2.52}, "neighbours": {"La": "5 C at 2.52 to 2.87 Å, 3 B (1 at 2.93 and 2 at 3.22 Å) and 9 La (1 at 3.24 and 8 at 3.66 to 3.95 Å) [1 more B at 3.53 Å]", "B": "2 C at 1.48 Å (180° apart) and 2 La at 2.93 Å", "C": "1 B at 1.48 Å and 5 La at 2.52 to 2.87 Å"}, "lowest_mixture_of_other_formulas": [{"formula": "La2BC", "space_group": "C2/m", "share_of_atoms": 0.343, "formation_energy_eV_per_atom": -0.409, "structure_is_by_analogy": true}, {"formula": "LaBC", "space_group": "P2_12_12_1", "share_of_atoms": 0.343, "formation_energy_eV_per_atom": -0.489, "structure_is_from": "the Materials Project"}, {"formula": "La4C7", "space_group": "P2_1/c", "share_of_atoms": 0.314, "formation_energy_eV_per_atom": -0.325, "structure_is_by_analogy": true}], "energy_above_that_mixture_meV_per_atom": -25}, "structure": {"cell": {"a": 5.612, "b": 5.564, "c": 5.936, "beta": 110.67}, "sites": [["La", "4i", 0.3318, 0, 0.7146], ["B", "2a", 0, 0, 0], ["C", "4i", 0.1475, 0, 0.2612]], "relaxed_in": "r²SCAN", "before_relaxation": {"source": "a calculated one from the Open Quantum Materials Database", "space_group": "C2/m", "cell": {"a": 5.596, "b": 5.545, "c": 5.919, "beta": 110.34}, "sites": [["La", "4i", 0.331, 0, 0.7149], ["B", "2a", 0, 0, 0], ["C", "4i", 0.1481, 0, 0.262]]}}, "notes_on_the_results": {"notes": ["DFT reaches this structure both by itself and after a learned potential has taken the relaxation's first steps. No distortion of lower symmetry was looked for, except any that an order of spins or orbitals brings, so the crystal may be unstable against one.", "In a separate calculation of its elastic constants at 0 K, a strain lowered the structure's energy, so it came out mechanically unstable. These values are for it undistorted.", "Through its 5 C, La shares edges with 8 La, and corners with 4 La (La–C–La 174 to 175°). That count leaves out B.", "The relaxed crystal is itself among the listed phases, one from OQMD.", "No lower state came from starting with parallel spins."]}, "run_times": {"relaxation_and_ground_state": ["The learned potential PET-MAD, first guess at the structure, which DFT may not use (5 atoms): 18 s on 4 vCPUs (AMD EPYC).", "r²SCAN single point, 6 runs (5 atoms): from 9 s (96 k-points, spin-polarised) to 17 s (384 k-points, spin-polarised, light settings) on 4 vCPUs (AMD EPYC), summing to 75 s.", "r²SCAN relaxation (5 atoms, 484 k-points, 8 steps): 12 s on 16 vCPUs (AMD EPYC).", "r²SCAN relaxation (5 atoms, 192 k-points, 4 steps): 8 s on 4 vCPUs (AMD EPYC).", "r²SCAN single point with band energies (5 atoms, 588 k-points, bands at 704 k-points): 11 s on 16 vCPUs (AMD EPYC).", "Together these used 13 vCPU-minutes."]}}